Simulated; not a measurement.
{"series": "Selective deposition: a layer of benzotriazole on each surface", "what_changes": "the surface", "about": "These values are gathered from the members' own records, and the series may have further members that aren't given here. A pair of members is compared in the methods that have both. The methods disagree on it if two put it in opposite orders, each by more than any stated margin, and it's otherwise too close to tell if one is within that margin. Signs are counted likewise. A percentage is null where the mean size is within the margin. Agreement between methods doesn't show that they're right.", "quantities": [{"quantity": "the energy of adding the first molecule, in eV", "methods_and_checks": [{"for": ["amorphous Al₂O₃ with 7.2 OH per nm²", "amorphous HfO₂ with 6.7 OH per nm²", "amorphous SiO₂ with 4.1 OH per nm²", "amorphous Si₃N₄ with 4.3 NH₂ and 4.3 NH per nm²", "methylated amorphous SiO₂ (a model of SiOCH), with 2.8 Si–CH₃ and 1.4 OH per nm²"], "about": "Plane-wave PAW DFT on slabs in the DFT code, with no zero-point terms. Learned potentials proposed the packings, r²SCAN+rVV10 relaxed them, and any other method is a single point on those. Each energy is that of its own equation, and the full layer is by our own criterion. A lower packing may exist. This method's transition states missed our check against measurements: r²SCAN+rVV10 put 18 of 19, mostly of small molecules on silicon and metals, lower against the gas than experiments do, and was off by 0.38 eV on average (76% of their mean size, or 3.7 decades in a rate at 250 °C), and rev-vdW-DF2 by 0.30 eV (59%). A second check judged r²SCAN+rVV10's mean errors by pass marks that we fixed beforehand. Its measurements are mostly of small molecules, and its desorptions mostly of weakly bound ones, near 200 K. The 55 free-energy barriers to desorption from metals were 22% off, mostly too high, which passes, but is no better than guessing one value for all (rev-vdW-DF2 was 30% off, mostly too low, and misses). Without Au and Ag r²SCAN+rVV10's error is 32%, which would miss. The 31 on bare oxides and graphite were 18% off, which passes (rev-vdW-DF2 was 29% off, and misses). The 20 prefactors of desorption were 1.5 decades off, mostly too high, which only just passes, but is no better than guessing one value for all. The 16 free-energy barriers to a first reaction on metals were 26% off, mostly too low, which misses (rev-vdW-DF2 was 26% off, mostly too low, and misses). The 14 free-energy barriers to a layer's decomposition on metals were 51% off, mostly too high, which misses, and is no better than guessing one value for all (rev-vdW-DF2 was 50% off, and misses). The worst was four times too high, in a perfect layer that left its fragments no free site, and 3 more layers gave no value. The 10 chances that a precursor reacts at a collision were 4.2 decades off, too high in 8, which misses, and is no better than guessing one value for all (rev-vdW-DF2 was 4.0 decades off, too high in 8, and misses). About half of those references are our estimates from the dose that saturates a face, whereas the calculation is for its best site. The 12 chances that H₂ or CH₄ reacts at a collision with a metal were 1.6 decades off, too high in 12, which passes (rev-vdW-DF2 was 1.0 decades off, too high in 10, and passes). The 43 full layers' densities were 27% off, which misses. On metals the outcome was right for 42 of 43 molecules that react on heating, and 18 of 27 that leave whole, which misses. Another 5 of its slowest cases hadn't ended. No rate was checked for a precursor of Mo, Ru or Hf, on a native oxide, or for any precursor on a layer. These are calculated steps on ideal slabs, and no forecast of whether or where a film grows, even where the methods agree. A rule that we built on such steps called 22 of 50 published cases of selective deposition rightly (44%), where always saying “no selectivity” gets 25."}, {"for": ["bare Cu(111)", "bare Mo(110)", "bare Ru(0001)", "bare TiN(100)", "bare W(110)"], "about": "Plane-wave PAW DFT on slabs in the DFT code, with no zero-point terms. Learned potentials proposed the packings, r²SCAN+rVV10 relaxed them, and any other method is a single point on those. Each energy is that of its own equation, and the full layer is by our own criterion. A lower packing may exist. This method's transition states missed our check against measurements: r²SCAN+rVV10 put 18 of 19, mostly of small molecules on silicon and metals, lower against the gas than experiments do, and was off by 0.38 eV on average (76% of their mean size, or 3.7 decades in a rate at 250 °C), and rev-vdW-DF2 by 0.30 eV (59%). A second check judged r²SCAN+rVV10's mean errors by pass marks that we fixed beforehand. Its measurements are mostly of small molecules, and its desorptions mostly of weakly bound ones, near 200 K. The 55 free-energy barriers to desorption from metals were 22% off, mostly too high, which passes, but is no better than guessing one value for all (rev-vdW-DF2 was 30% off, mostly too low, and misses). Without Au and Ag r²SCAN+rVV10's error is 32%, which would miss. The 31 on bare oxides and graphite were 18% off, which passes (rev-vdW-DF2 was 29% off, and misses). The 20 prefactors of desorption were 1.5 decades off, mostly too high, which only just passes, but is no better than guessing one value for all. The 16 free-energy barriers to a first reaction on metals were 26% off, mostly too low, which misses (rev-vdW-DF2 was 26% off, mostly too low, and misses). The 14 free-energy barriers to a layer's decomposition on metals were 51% off, mostly too high, which misses, and is no better than guessing one value for all (rev-vdW-DF2 was 50% off, and misses). The worst was four times too high, in a perfect layer that left its fragments no free site, and 3 more layers gave no value. The 10 chances that a precursor reacts at a collision were 4.2 decades off, too high in 8, which misses, and is no better than guessing one value for all (rev-vdW-DF2 was 4.0 decades off, too high in 8, and misses). About half of those references are our estimates from the dose that saturates a face, whereas the calculation is for its best site. The 12 chances that H₂ or CH₄ reacts at a collision with a metal were 1.6 decades off, too high in 12, which passes (rev-vdW-DF2 was 1.0 decades off, too high in 10, and passes). The 43 full layers' densities were 27% off, which misses. On metals the outcome was right for 42 of 43 molecules that react on heating, and 18 of 27 that leave whole, which misses. Another 5 of its slowest cases hadn't ended. No rate was checked for a precursor of Mo, Ru or Hf, on a native oxide, or for any precursor on a layer. The agreement is also counted without RPBE, for lack of a dispersion term. These are calculated steps on ideal slabs, and no forecast of whether or where a film grows, even where the methods agree. A rule that we built on such steps called 22 of 50 published cases of selective deposition rightly (44%), where always saying “no selectivity” gets 25."}], "members": [{"member": "amorphous Al₂O₃ with 7.2 OH per nm²", "note": "benzotriazole + OH* → C₆H₄N₃* + H₂O, up to 3.6 per nm².", "r²SCAN+rVV10": -0.63, "rev-vdW-DF2": -0.55, "optB88-vdW": -0.71, "HSE06-D3(BJ)": -0.77, "ωB97M-V": -0.7}, {"member": "amorphous HfO₂ with 6.7 OH per nm²", "note": "benzotriazole + OH* → C₆H₄N₃* + H₂O, up to 4.2 per nm².", "r²SCAN+rVV10": -0.5, "rev-vdW-DF2": -0.4, "optB88-vdW": -0.48, "HSE06-D3(BJ)": -0.64, "ωB97M-V": -0.46}, {"member": "amorphous SiO₂ with 4.1 OH per nm²", "note": "benzotriazole + OH* → C₆H₄N₃* + H₂O, up to 2.1 per nm². Its own record lists a doubt.", "r²SCAN+rVV10": 0.12, "rev-vdW-DF2": 0.11, "optB88-vdW": -0.05, "HSE06-D3(BJ)": 0.04, "ωB97M-V": 0.16}, {"member": "amorphous Si₃N₄ with 4.3 NH₂ and 4.3 NH per nm²", "note": "benzotriazole + NH₂* → C₆H₄N₃* + NH₃, up to 3.4 per nm².", "r²SCAN+rVV10": -0.5, "rev-vdW-DF2": -0.49, "optB88-vdW": -0.61, "HSE06-D3(BJ)": -0.56, "ωB97M-V": -0.54}, {"member": "bare Cu(111)", "note": "benzotriazole → C₆H₄N₃* + ½ H₂ (scission of its N–H bond), up to 4.7 per nm².", "r²SCAN+rVV10": -1.03, "rev-vdW-DF2": -0.71, "optB88-vdW": -0.81, "RPBE": 0.3}, {"member": "bare Mo(110)", "note": "benzotriazole → C₆H₅N₃*, up to 2.0 per nm². Its own record lists a doubt.", "r²SCAN+rVV10": -6.18, "rev-vdW-DF2": -5.77, "optB88-vdW": -5.56, "RPBE": -3.33}, {"member": "bare Ru(0001)", "note": "benzotriazole → C₆H₅N₃*, up to 1.9 per nm².", "r²SCAN+rVV10": -4.78, "rev-vdW-DF2": -4.21, "optB88-vdW": -3.9, "RPBE": -1.59}, {"member": "bare TiN(100)", "note": "benzotriazole → C₆H₄N₃* + ½ H₂ (scission of its N–H bond at the face's N), up to 5.0 per nm². Its own record lists a doubt.", "r²SCAN+rVV10": -2.14, "rev-vdW-DF2": -1.88, "optB88-vdW": -2.05, "RPBE": -1.11}, {"member": "bare W(110)", "note": "benzotriazole → C₆H₅N₃*, up to 2.0 per nm². Its own record lists a doubt.", "r²SCAN+rVV10": -6.11, "rev-vdW-DF2": -5.5, "optB88-vdW": -5.25, "RPBE": -3.11}, {"member": "methylated amorphous SiO₂ (a model of SiOCH), with 2.8 Si–CH₃ and 1.4 OH per nm²", "note": "benzotriazole + OH* → C₆H₄N₃* + H₂O, up to 0.7 per nm². Its own record lists a doubt.", "r²SCAN+rVV10": 0.33, "rev-vdW-DF2": 0.31, "optB88-vdW": 0.18, "HSE06-D3(BJ)": 0.25, "ωB97M-V": 0.31}], "agreement": {"margin": 0.03, "all methods but RPBE": {"on_each_member's_sign": {"agree": 9, "disagree": 1}, "on_each_pair's_order": {"agree": 44, "disagree": 1}}, "all methods": {"on_each_member's_sign": {"agree": 8, "disagree": 2}, "on_each_pair's_order": {"agree": 44, "disagree": 1}}, "rev-vdW-DF2 against r²SCAN+rVV10": {"on_each_member's_sign": {"agree": 10, "disagree": 0}, "on_each_pair's_order": {"agree": 44, "disagree": 0, "too_close_to_tell": 1}, "mean_difference": 0.233, "mean_absolute_difference_as_percent_of_the_mean_size": 10.7, "mean_absolute_difference_in_changes_between_members_as_percent_of_their_mean_size": 9.8}, "optB88-vdW against r²SCAN+rVV10": {"on_each_member's_sign": {"agree": 9, "disagree": 1}, "on_each_pair's_order": {"agree": 44, "disagree": 0, "too_close_to_tell": 1}, "mean_difference": 0.218, "mean_absolute_difference_as_percent_of_the_mean_size": 14.3, "mean_absolute_difference_in_changes_between_members_as_percent_of_their_mean_size": 16.4}, "HSE06-D3(BJ) against r²SCAN+rVV10": {"on_each_member's_sign": {"agree": 5, "disagree": 0}, "on_each_pair's_order": {"agree": 9, "disagree": 0, "too_close_to_tell": 1}, "mean_difference": -0.1, "mean_absolute_difference_as_percent_of_the_mean_size": 24.0, "mean_absolute_difference_in_changes_between_members_as_percent_of_their_mean_size": 8.7}, "ωB97M-V against r²SCAN+rVV10": {"on_each_member's_sign": {"agree": 5, "disagree": 0}, "on_each_pair's_order": {"agree": 9, "disagree": 0, "too_close_to_tell": 1}, "mean_difference": -0.01, "mean_absolute_difference_as_percent_of_the_mean_size": 10.1, "mean_absolute_difference_in_changes_between_members_as_percent_of_their_mean_size": 11.8}, "RPBE against r²SCAN+rVV10": {"on_each_member's_sign": {"agree": 4, "disagree": 1}, "on_each_pair's_order": {"agree": 10, "disagree": 0}, "mean_difference": 2.28, "mean_absolute_difference_as_percent_of_the_mean_size": 56.3, "mean_absolute_difference_in_changes_between_members_as_percent_of_their_mean_size": 42.0}}}, {"quantity": "the mean energy of adding a molecule, up to the full layer, in eV", "methods_and_checks": [{"for": ["amorphous Al₂O₃ with 7.2 OH per nm²", "amorphous HfO₂ with 6.7 OH per nm²", "amorphous SiO₂ with 4.1 OH per nm²", "amorphous Si₃N₄ with 4.3 NH₂ and 4.3 NH per nm²", "methylated amorphous SiO₂ (a model of SiOCH), with 2.8 Si–CH₃ and 1.4 OH per nm²"], "about": "Plane-wave PAW DFT on slabs in the DFT code, with no zero-point terms. Learned potentials proposed the packings, r²SCAN+rVV10 relaxed them, and any other method is a single point on those. Each energy is that of its own equation, and the full layer is by our own criterion. A lower packing may exist. This method's transition states missed our check against measurements: r²SCAN+rVV10 put 18 of 19, mostly of small molecules on silicon and metals, lower against the gas than experiments do, and was off by 0.38 eV on average (76% of their mean size, or 3.7 decades in a rate at 250 °C), and rev-vdW-DF2 by 0.30 eV (59%). A second check judged r²SCAN+rVV10's mean errors by pass marks that we fixed beforehand. Its measurements are mostly of small molecules, and its desorptions mostly of weakly bound ones, near 200 K. The 55 free-energy barriers to desorption from metals were 22% off, mostly too high, which passes, but is no better than guessing one value for all (rev-vdW-DF2 was 30% off, mostly too low, and misses). Without Au and Ag r²SCAN+rVV10's error is 32%, which would miss. The 31 on bare oxides and graphite were 18% off, which passes (rev-vdW-DF2 was 29% off, and misses). The 20 prefactors of desorption were 1.5 decades off, mostly too high, which only just passes, but is no better than guessing one value for all. The 16 free-energy barriers to a first reaction on metals were 26% off, mostly too low, which misses (rev-vdW-DF2 was 26% off, mostly too low, and misses). The 14 free-energy barriers to a layer's decomposition on metals were 51% off, mostly too high, which misses, and is no better than guessing one value for all (rev-vdW-DF2 was 50% off, and misses). The worst was four times too high, in a perfect layer that left its fragments no free site, and 3 more layers gave no value. The 10 chances that a precursor reacts at a collision were 4.2 decades off, too high in 8, which misses, and is no better than guessing one value for all (rev-vdW-DF2 was 4.0 decades off, too high in 8, and misses). About half of those references are our estimates from the dose that saturates a face, whereas the calculation is for its best site. The 12 chances that H₂ or CH₄ reacts at a collision with a metal were 1.6 decades off, too high in 12, which passes (rev-vdW-DF2 was 1.0 decades off, too high in 10, and passes). The 43 full layers' densities were 27% off, which misses. On metals the outcome was right for 42 of 43 molecules that react on heating, and 18 of 27 that leave whole, which misses. Another 5 of its slowest cases hadn't ended. No rate was checked for a precursor of Mo, Ru or Hf, on a native oxide, or for any precursor on a layer. These are calculated steps on ideal slabs, and no forecast of whether or where a film grows, even where the methods agree. A rule that we built on such steps called 22 of 50 published cases of selective deposition rightly (44%), where always saying “no selectivity” gets 25."}, {"for": ["bare Cu(111)", "bare Mo(110)", "bare Ru(0001)", "bare TiN(100)", "bare W(110)"], "about": "Plane-wave PAW DFT on slabs in the DFT code, with no zero-point terms. Learned potentials proposed the packings, r²SCAN+rVV10 relaxed them, and any other method is a single point on those. Each energy is that of its own equation, and the full layer is by our own criterion. A lower packing may exist. This method's transition states missed our check against measurements: r²SCAN+rVV10 put 18 of 19, mostly of small molecules on silicon and metals, lower against the gas than experiments do, and was off by 0.38 eV on average (76% of their mean size, or 3.7 decades in a rate at 250 °C), and rev-vdW-DF2 by 0.30 eV (59%). A second check judged r²SCAN+rVV10's mean errors by pass marks that we fixed beforehand. Its measurements are mostly of small molecules, and its desorptions mostly of weakly bound ones, near 200 K. The 55 free-energy barriers to desorption from metals were 22% off, mostly too high, which passes, but is no better than guessing one value for all (rev-vdW-DF2 was 30% off, mostly too low, and misses). Without Au and Ag r²SCAN+rVV10's error is 32%, which would miss. The 31 on bare oxides and graphite were 18% off, which passes (rev-vdW-DF2 was 29% off, and misses). The 20 prefactors of desorption were 1.5 decades off, mostly too high, which only just passes, but is no better than guessing one value for all. The 16 free-energy barriers to a first reaction on metals were 26% off, mostly too low, which misses (rev-vdW-DF2 was 26% off, mostly too low, and misses). The 14 free-energy barriers to a layer's decomposition on metals were 51% off, mostly too high, which misses, and is no better than guessing one value for all (rev-vdW-DF2 was 50% off, and misses). The worst was four times too high, in a perfect layer that left its fragments no free site, and 3 more layers gave no value. The 10 chances that a precursor reacts at a collision were 4.2 decades off, too high in 8, which misses, and is no better than guessing one value for all (rev-vdW-DF2 was 4.0 decades off, too high in 8, and misses). About half of those references are our estimates from the dose that saturates a face, whereas the calculation is for its best site. The 12 chances that H₂ or CH₄ reacts at a collision with a metal were 1.6 decades off, too high in 12, which passes (rev-vdW-DF2 was 1.0 decades off, too high in 10, and passes). The 43 full layers' densities were 27% off, which misses. On metals the outcome was right for 42 of 43 molecules that react on heating, and 18 of 27 that leave whole, which misses. Another 5 of its slowest cases hadn't ended. No rate was checked for a precursor of Mo, Ru or Hf, on a native oxide, or for any precursor on a layer. The agreement is also counted without RPBE, for lack of a dispersion term. These are calculated steps on ideal slabs, and no forecast of whether or where a film grows, even where the methods agree. A rule that we built on such steps called 22 of 50 published cases of selective deposition rightly (44%), where always saying “no selectivity” gets 25."}], "members": [{"member": "amorphous Al₂O₃ with 7.2 OH per nm²", "note": "benzotriazole + OH* → C₆H₄N₃* + H₂O, up to 3.6 per nm².", "r²SCAN+rVV10": -0.47, "rev-vdW-DF2": -0.43, "optB88-vdW": -0.6, "HSE06-D3(BJ)": -0.59, "ωB97M-V": -0.54}, {"member": "amorphous HfO₂ with 6.7 OH per nm²", "note": "benzotriazole + OH* → C₆H₄N₃* + H₂O, up to 4.2 per nm².", "r²SCAN+rVV10": -0.38, "rev-vdW-DF2": -0.32, "optB88-vdW": -0.5, "HSE06-D3(BJ)": -0.52, "ωB97M-V": -0.47}, {"member": "amorphous SiO₂ with 4.1 OH per nm²", "note": "benzotriazole + OH* → C₆H₄N₃* + H₂O, up to 2.1 per nm². Its own record lists a doubt.", "r²SCAN+rVV10": 0.29, "rev-vdW-DF2": 0.26, "optB88-vdW": 0.1, "HSE06-D3(BJ)": 0.22, "ωB97M-V": 0.28}, {"member": "amorphous Si₃N₄ with 4.3 NH₂ and 4.3 NH per nm²", "note": "benzotriazole + NH₂* → C₆H₄N₃* + NH₃, up to 3.4 per nm².", "r²SCAN+rVV10": -0.29, "rev-vdW-DF2": -0.28, "optB88-vdW": -0.43, "HSE06-D3(BJ)": -0.34, "ωB97M-V": -0.32}, {"member": "bare Cu(111)", "note": "benzotriazole → C₆H₄N₃* + ½ H₂ (scission of its N–H bond), up to 4.7 per nm².", "r²SCAN+rVV10": -1.23, "rev-vdW-DF2": -0.91, "optB88-vdW": -1.11, "RPBE": 0.74}, {"member": "bare Mo(110)", "note": "benzotriazole → C₆H₅N₃*, up to 2.0 per nm². Its own record lists a doubt.", "r²SCAN+rVV10": -6.03, "rev-vdW-DF2": -5.57, "optB88-vdW": -5.38, "RPBE": -3.01}, {"member": "bare Ru(0001)", "note": "benzotriazole → C₆H₅N₃*, up to 1.9 per nm².", "r²SCAN+rVV10": -4.2, "rev-vdW-DF2": -3.68, "optB88-vdW": -3.47, "RPBE": -1.05}, {"member": "bare TiN(100)", "note": "benzotriazole → C₆H₄N₃* + ½ H₂ (scission of its N–H bond at the face's N), up to 5.0 per nm². Its own record lists a doubt.", "r²SCAN+rVV10": -2.02, "rev-vdW-DF2": -1.74, "optB88-vdW": -2.04, "RPBE": -0.06}, {"member": "bare W(110)", "note": "benzotriazole → C₆H₅N₃*, up to 2.0 per nm². Its own record lists a doubt.", "r²SCAN+rVV10": -5.77, "rev-vdW-DF2": -5.22, "optB88-vdW": -5.03, "RPBE": -2.76}, {"member": "methylated amorphous SiO₂ (a model of SiOCH), with 2.8 Si–CH₃ and 1.4 OH per nm²", "note": "benzotriazole + OH* → C₆H₄N₃* + H₂O, up to 0.7 per nm². Its own record lists a doubt.", "r²SCAN+rVV10": 0.33, "rev-vdW-DF2": 0.31, "optB88-vdW": 0.18, "HSE06-D3(BJ)": 0.25, "ωB97M-V": 0.31}], "agreement": {"margin": 0.03, "all methods but RPBE": {"on_each_member's_sign": {"agree": 10, "disagree": 0}, "on_each_pair's_order": {"agree": 44, "disagree": 0, "too_close_to_tell": 1}}, "all methods": {"on_each_member's_sign": {"agree": 9, "disagree": 1}, "on_each_pair's_order": {"agree": 44, "disagree": 0, "too_close_to_tell": 1}}, "rev-vdW-DF2 against r²SCAN+rVV10": {"on_each_member's_sign": {"agree": 10, "disagree": 0}, "on_each_pair's_order": {"agree": 45, "disagree": 0}, "mean_difference": 0.219, "mean_absolute_difference_as_percent_of_the_mean_size": 10.9, "mean_absolute_difference_in_changes_between_members_as_percent_of_their_mean_size": 9.9}, "optB88-vdW against r²SCAN+rVV10": {"on_each_member's_sign": {"agree": 10, "disagree": 0}, "on_each_pair's_order": {"agree": 45, "disagree": 0}, "mean_difference": 0.149, "mean_absolute_difference_as_percent_of_the_mean_size": 14.2, "mean_absolute_difference_in_changes_between_members_as_percent_of_their_mean_size": 15.5}, "HSE06-D3(BJ) against r²SCAN+rVV10": {"on_each_member's_sign": {"agree": 5, "disagree": 0}, "on_each_pair's_order": {"agree": 9, "disagree": 0, "too_close_to_tell": 1}, "mean_difference": -0.092, "mean_absolute_difference_as_percent_of_the_mean_size": 26.1, "mean_absolute_difference_in_changes_between_members_as_percent_of_their_mean_size": 10.1}, "ωB97M-V against r²SCAN+rVV10": {"on_each_member's_sign": {"agree": 5, "disagree": 0}, "on_each_pair's_order": {"agree": 9, "disagree": 0, "too_close_to_tell": 1}, "mean_difference": -0.044, "mean_absolute_difference_as_percent_of_the_mean_size": 12.5, "mean_absolute_difference_in_changes_between_members_as_percent_of_their_mean_size": 9.3}, "RPBE against r²SCAN+rVV10": {"on_each_member's_sign": {"agree": 4, "disagree": 1}, "on_each_pair's_order": {"agree": 10, "disagree": 0}, "mean_difference": 2.62, "mean_absolute_difference_as_percent_of_the_mean_size": 68.1, "mean_absolute_difference_in_changes_between_members_as_percent_of_their_mean_size": 25.7}}}]}